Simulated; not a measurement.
{"formula": "Ca6As2PI3", "space_group": "C2/m", "property": "band gap", "method": {"name": "HSE06, without phonons or spin–orbit coupling, but for the values that name the coupling", "program": "dft", "known_error": "In our tests on 150 semiconductors to which it gave 1 to 4 eV, HSE06 missed the measured gap by 0.3 eV on average, and was up to about 1 eV too narrow in ionic ones."}, "notes": ["HSE06's band edges were sought on its k-mesh, at points where the ground state's bands lie at or near their edges, and where its own levels pointed to a narrower gap. So a place that symmetry doesn't fix is usually taken from those bands, and is only rough.", "The change that spin–orbit coupling makes to the gap is from HSE06 made self-consistent with it.", "In our tests on 16 gaps under 4 eV, HSE06 with the coupling was 0.2 eV narrower than measured on average, and it can be 1 eV narrower in an ionic crystal.", "Coordinates of k are in the reciprocal axes of the conventional cell."], "values": {"band_gap_eV": 2.24, "gap_type": "indirect", "valence_top_at": "Γ", "conduction_bottom_at": "zone-boundary point k = (0.5, 0.5, −0.5)", "least_direct_gap_eV": 2.57, "least_direct_gap_at": "near k = (0.09, 1, −0.06)", "band_gap_with_spin_orbit_eV": 2.15, "least_direct_gap_with_spin_orbit_eV": 2.56}, "structure": {"cell": {"a": 7.509, "b": 13.003, "c": 7.792, "beta": 108.72}, "sites": [["Ca", "4i", 0.2639, 0, 0.8063], ["Ca", "8j", 0.2287, 0.1642, 0.1935], ["As", "4g", 0, 0.3333, 0], ["P", "2a", 0, 0, 0], ["I", "2d", 0, 0.5, 0.5], ["I", "4h", 0, 0.1668, 0.5]], "relaxed_in": "r²SCAN+rVV10", "starting_structure": "a calculated one from the Alexandria database"}, "ground_state": {"method": "r²SCAN+rVV10", "program": "dft", "energy_above_hull_meV_per_atom": 0, "band_gap_eV": 1.82, "band_gap_with_spin_orbit_eV": 1.75, "magnetic_order": "none"}, "run_times": {"this_property": ["HSE06 single point with band energies, 2 runs (12 atoms): 26 s (18 k-points, bands at 2 k-points) and 33 s (3×3×3 k-mesh, bands at 7 k-points) on 16 vCPUs (Intel Xeon).", "HSE06+SOC single point with band energies (12 atoms, 18 k-points, bands at 2 k-points): 98 s on 32 vCPUs (Intel Xeon).", "Together these used 68 vCPU-minutes."]}}